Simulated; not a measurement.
{"formula": "Cu2AgZn", "space_group": "Pmmn", "property": "orbital make-up of the electronic states", "method": {"name": "r²SCAN, with Löwdin's projections of the states", "program": "our DFT code", "known_error": "In our tests on 61 crystals, our DFT code and VASP agreed within 0.05 eV on a centre and 1 point on a share nine times in ten, but another choice of orbitals often changes a share by 10 to 60% of itself, and typically moves a centre by 0.1 eV, or by 0.3 for an early metal's d and 0.7 for a metal's p."}, "notes": ["Our DFT code projects the states on free atoms' orbitals, made orthogonal by Löwdin's method, and our own script averages over energy, so counts and shares are approximate.", "A shell's centre is the mean energy of the middle 80% of its filled states, over all its element's atoms, and its marks are the means around their 10% and 90% points. Its count includes its share of the bonds, so a formally empty shell has one too.", "In our tests against measurement (in arXiv:1505.05245 and arXiv:2007.11150), r²SCAN put the d states of Zn and Cd 1.6 to 3.2 eV too high.", "Energies are from the Fermi level, and states are counted down to −12 eV, or −17 for Zn 3d. A shell may have gaps between its marks, so its centre is a mean and needn't be a level. Weight in a distant band can pull a mark far out, and the centre too.", "Densities of states are of both spins, and are converged to about 5%, except beside narrow peaks and in dips. Those at the Fermi level are averaged over about 0.1 eV, so beside a steep edge they take in its tail."], "caution": "Some of these results are doubtful; see the notes after them.", "structure": {"origin_choice": 2, "cell": {"a": 4.306, "b": 5.304, "c": 4.705}, "sites": [["Cu", "4e", 0.25, 0.0014, 0.1538], ["Ag", "2a", 0.25, 0.25, 0.6533], ["Zn", "2b", 0.25, 0.75, 0.6895]], "relaxed_in": "r²SCAN", "starting_structure": "a calculated one from the Open Quantum Materials Database"}, "values": {"filled_shells": {"Cu 3d": {"electrons_per_atom": 9.8, "centre_eV": -2.95, "lower_mark_eV": -4.3, "upper_mark_eV": -2.2}, "Ag 4d": {"electrons_per_atom": 9.8, "centre_eV": -5.45, "lower_mark_eV": -6.7, "upper_mark_eV": -3.4}, "Zn 3d": {"electrons_per_atom": 10.0, "centre_eV": -7.69, "lower_mark_eV": -7.9, "upper_mark_eV": -6.9}}, "states_at_the_fermi_level_per_eV_per_atom": 0.25, "mean_states_per_eV_per_atom_in_ranges_from_the_fermi_level": {"−1.5 to 0 eV": 0.3, "−0.3 to 0 eV": 0.27, "0 to 0.3 eV": 0.25, "0 to 1.5 eV": 0.26}, "shares_at_the_fermi_level_percent": {"Cu 3d": 15, "Ag 4d": 4, "Zn 3d": 1, "the rest": 80}, "states_at_the_fermi_level_per_eV_per_atom_of_its_element": {"Cu 3d": 0.073, "Ag 4d": 0.04, "Zn 3d": 0.006}}, "ground_state": {"method": "r²SCAN", "program": "our DFT code", "energy_above_hull_meV_per_atom": 74, "magnetic_order": "none"}, "notes_on_the_results": {"notes": ["Within 1.5 eV of the Fermi level the density of states, per eV and atom and averaged over about 0.1 eV, is highest (0.32) at −0.80 eV. Within 1.5 eV of the Fermi level it is lowest (0.22) at the upper end of that range.", "The rest of the states lies in shells that aren't named, such as most elements' outer s, or in no orbital, as between the atoms. At the Fermi level it is so large that the named shells are a poor description. Most metals' empty p shells aren't projected on, so their neighbours' counts and shares take in part of that weight."]}, "run_times": {"this_property": ["Our DFT code, r²SCAN single point with density of states (8 atoms, 448 k-points, 2,730-point k-mesh for the density of states): 13 s on 16 vCPUs (AMD EPYC)."]}}